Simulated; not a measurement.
{"formula": "Sc2Rh2Ga3", "space_group": "C2/m", "property": "surface energy and work function", "of": {"face": "(0 0 1)", "termination": "Ga, with Sc at 1.38 Å beneath it as cut"}, "method": {"name": "r²SCAN on a slab", "program": "dft", "known_error": "In our r²SCAN tests, work functions were 0.2 eV too low on average and up to 0.7 (37 faces of 16 crystals), and five elements' mean surface energies within 21% of measurement; compounds' are untested."}, "notes": ["The surface stress is rough: in our test on one face of a metal, it went from 0.8 to 1.9 N/m with the mesh and the thickness.", "The slab is bare and stoichiometric. A learned potential (PET-OMat) chose its cut and starting positions, from which r²SCAN relaxed it. A reconstruction may have been missed, and no other thickness was tried."], "values": {"surface_energy_J_per_m2": 1.54, "work_function_eV": 4.15, "tensile_surface_stress_averaged_over_directions_N_per_m": 0.7, "outer_atoms_move_out_from_slab_middle_A": {"Ga": -0.23}}, "structure": {"cell": {"a": 9.286, "b": 4.124, "c": 6.533, "beta": 110.71}, "sites": [["Sc", "4i", 0.3492, 0, 0.2238], ["Rh", "4i", 0.3622, 0, 0.7989], ["Ga", "2a", 0, 0, 0], ["Ga", "4i", 0.1256, 0, 0.4495]], "relaxed_in": "r²SCAN", "starting_structure": "a calculated one from the Alexandria database", "slab": {"atoms": 21, "thickness_A": 18.3, "surface_cell": {"a": 4.12, "b": 5.08, "gamma": 113.9}}}, "ground_state": {"method": "r²SCAN", "program": "dft", "energy_above_hull_meV_per_atom": 54, "magnetic_order": "none"}, "notes_on_the_results": {"notes": ["The cut breaks 20.9 Sc–Ga (2.92 Å), 15.7 Ga–Ga (2.64 to 2.99 Å) and 10.4 Rh–Ga (2.55 Å) bonds per nm², for the two new faces together."]}, "run_times": {"this_property": ["The learned potential PET-OMat, first guess at the structure, which DFT may not use (7 atoms): 13 s on 4 vCPUs (AMD EPYC).", "The learned potential PET-OMat, screening and relaxations of candidate slabs, 3 runs (at most 112 atoms): from 25 s (1 face) to 3.5 min (14 faces) on 16 vCPUs, summing to 4.6 min.", "r²SCAN relaxation in a fixed cell, 3 runs (cell with vacuum, 5 steps): from 19 s (21 atoms, 81 k-points) to 39 s (35 atoms, 30 k-points) on 16 vCPUs (AMD EPYC), summing to 90 s.", "r²SCAN single point, 6 runs: from 12 s (7 atoms, 2,156 k-points) to 52 s (35 atoms, 56 k-points, cell with vacuum) on 16 vCPUs, summing to 3.1 min.", "Together these used 2.5 vCPU-hours.", "These runs were for 3 cuts of its faces together."]}}